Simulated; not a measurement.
{"formula": "Cu2GeS3", "space_group": "Cc", "property": "Seebeck coefficient against doping and temperature", "of": {"carriers": "holes"}, "method": {"name": "Boltzmann equation at a constant relaxation time, on r²SCAN's bands with spin–orbit coupling", "program": "The DFT code and BoltzTraP2 26.3.1", "known_error": "In our tests on 18 doped crystals with gaps under 1 eV in r²SCAN, it missed 76 measured coefficients by 24 μV/K in the median, and nine in ten by under 100."}, "notes": ["BoltzTraP2 interpolated the bands from 465 k-points that symmetry leaves distinct, and misses further points near the edges by about 3 meV.", "The undoped values hang on the gap, and the coefficient above all on the assumption that electrons and holes have the same relaxation time. At 300 K they hold only for a perfect crystal, since a real one's defects can outnumber so few carriers.", "Each mass is that of one parabolic band with as many holes and the same conductivity or Seebeck coefficient. Those are of the holes alone, and count the undoped crystal's own among them.", "The values without an axis are for grains of all orientations side by side. In so low a symmetry the axes are the conductivity's principal ones, which are found anew at each doping and temperature.", "While one sign of carrier conducts, the coefficient depends on how the relaxation time changes with energy, and not on its length. The second set of values has scattering in proportion to the density of states, which in doped crystals missed measurements by more, nearly always falling short, and sometimes had the wrong sign.", "Doping only moves the Fermi level in the static crystal's bands, which is crude at 10²¹ per cm³. Phonon drag and polarons are left out, and whether the crystal can be so doped or so heated isn't calculated.", "The remaining notes are on the crystal's structure and ground state.", "r²SCAN puts Cu's and Ag's filled d levels too high, so such a compound's gap is typically 0.6 to 1.1 eV too narrow, and can close."], "caution": "Some of these results are doubtful; see the notes after them.", "structure": {"cell": {"a": 6.423, "b": 11.211, "c": 6.443, "beta": 109.05}, "sites": [["Cu", "4a", 0, 0.0848, 0], ["Cu", "4a", 0.0043, 0.2521, 0.4993], ["Ge", "4a", 0.02, 0.4126, 0.0186], ["S", "4a", 0.3796, 0.0824, 0.1328], ["S", "4a", 0.3807, 0.2471, 0.6259], ["S", "4a", 0.384, 0.4155, 0.1243]], "relaxed_in": "r²SCAN", "starting_structure": "a calculated one from the Materials Project"}, "values": {"net_doping_per_cm3": [1e+18, 1e+19, 1e+20, 1e+21], "seebeck_coefficient_microvolt_per_K": {"300 K": [559, 363, 188, 74], "600 K": [174, 470, 291, 126], "900 K": [-76, 172, 337, 163]}, "seebeck_coefficient_with_scattering_by_density_of_states_microvolt_per_K": {"300 K": [461, 269, 106, 37], "600 K": [-374, 89, 198, 66], "900 K": [-223, -252, 74, 96]}, "seebeck_coefficient_by_axis_microvolt_per_K": {"best conducting": {"300 K": [546, 350, 174, 61], "600 K": [281, 455, 271, 109], "900 K": [-27, 220, 319, 146]}, "second": {"300 K": [576, 380, 201, 94], "600 K": [44, 483, 312, 153], "900 K": [-128, 113, 371, 189]}, "third": {"300 K": [638, 442, 259, 89], "600 K": [29, 517, 343, 144], "900 K": [-118, 117, 354, 180]}}, "conductivity_over_relaxation_time_1e18_per_ohm_m_s": {"300 K": [0.041, 0.4, 3.7, 28], "600 K": [0.067, 0.32, 3.0, 26], "900 K": [0.54, 0.52, 2.6, 22]}, "conductivity_over_relaxation_time_by_axis_1e18_per_ohm_m_s": {"best conducting": {"300 K": [0.093, 0.91, 8.0, 50], "600 K": [0.11, 0.63, 5.9, 44], "900 K": [0.79, 0.85, 4.6, 37]}, "second": {"300 K": [0.018, 0.18, 1.7, 18], "600 K": [0.044, 0.17, 1.6, 17], "900 K": [0.42, 0.37, 1.6, 16]}, "third": {"300 K": [0.011, 0.11, 1.2, 16], "600 K": [0.043, 0.16, 1.6, 15], "900 K": [0.39, 0.35, 1.5, 14]}}, "undoped_seebeck_coefficient_microvolt_per_K": {"300 K": -409, "600 K": -189, "900 K": -102}, "undoped_seebeck_coefficient_with_scattering_by_density_of_states_microvolt_per_K": {"300 K": -690, "600 K": -330, "900 K": -218}, "undoped_seebeck_coefficient_by_axis_microvolt_per_K": {"best conducting": {"300 K": -208, "600 K": -99, "900 K": -58}, "second": {"300 K": -565, "600 K": -277, "900 K": -149}, "third": {"300 K": -632, "600 K": -261, "900 K": -140}}, "undoped_conductivity_over_relaxation_time_1e18_per_ohm_m_s": {"300 K": 0.00046, "600 K": 0.08, "900 K": 0.55}, "undoped_conductivity_over_relaxation_time_by_axis_1e18_per_ohm_m_s": {"best conducting": {"300 K": 0.00068, "600 K": 0.11, "900 K": 0.81}, "second": {"300 K": 0.00037, "600 K": 0.064, "900 K": 0.44}, "third": {"300 K": 0.00035, "600 K": 0.063, "900 K": 0.41}}, "undoped_carriers_of_each_sign_per_cm3": {"300 K": 2100000000000000.0, "600 K": 5.3e+17, "900 K": 6e+18}, "fermi_level_below_the_valence_band_top_eV": {"300 K": [-0.1, -0.04, 0.03, 0.16], "600 K": [-0.26, -0.15, -0.03, 0.14], "900 K": [-0.33, -0.27, -0.11, 0.1]}, "conductivity_mass_in_electron_masses": {"300 K": [0.69, 0.7, 0.77, 1.0], "600 K": [0.9, 0.9, 0.93, 1.1], "900 K": [1.1, 1.1, 1.1, 1.3]}, "seebeck_mass_in_electron_masses": {"300 K": [1.7, 1.7, 1.9, 2.5], "600 K": [2.1, 2.1, 2.2, 2.4], "900 K": [2.3, 2.3, 2.3, 2.3]}, "highest_power_factor_over_relaxation_time_1e10_W_per_m_K2_s": {"300 K": 16, "600 K": 41, "900 K": 60}, "doping_at_that_power_factor_per_cm3": {"300 K": 6e+20, "600 K": 7e+20, "900 K": 1e+21}, "seebeck_coefficient_at_that_power_factor_microvolt_per_K": {"300 K": 98, "600 K": 148, "900 K": 166}, "with_a_coefficient_of_at_least_100_microvolt_per_K": {"highest_power_factor_over_relaxation_time_1e10_W_per_m_K2_s": {"300 K": 16}, "doping_at_that_power_factor_per_cm3": {"300 K": 5e+20}, "seebeck_coefficient_at_that_power_factor_microvolt_per_K": {"300 K": 101}}, "gap_of_these_bands_eV": 0.42}, "ground_state": {"method": "r²SCAN", "program": "dft", "energy_above_hull_meV_per_atom": 9, "magnetic_order": "none"}, "notes_on_the_results": {"notes": ["The undoped crystal's own electrons and holes change the coefficient by 10 μV/K or more up to 10¹⁹ per cm³ at 600 K and up to 10¹⁹ at 900 K, and the second set's often at heavier doping and lower temperature too. Those values, of which some even have their sign reversed, hang on the gap, and on giving electrons and holes the same relaxation time. r²SCAN usually makes a gap too narrow. HSE06 gives these bands a gap of 1.20 eV.", "The bands have a gap of 0.42 eV, against a gap of 0.43 eV without spin–orbit coupling.", "Within 0.3 eV of their top, the valence bands have maxima at Γ (one valley), at Γ (one valley, 0.09 eV lower) and at Γ (one valley, 0.13 eV lower).", "The highest power factor is sought among the dopings of 10¹⁷ to 10²¹ per cm³ that give the coefficient the carriers' own sign, and leave the Fermi level within 0.5 eV of the gap. At 300 K its coefficient is under 100 μV/K in size, so the carriers' own conduction of heat would leave a poor thermoelectric."]}, "run_times": {"this_property": ["r²SCAN+SOC single point with band energies, 4 runs (12 atoms, 100 k-points): from 32 s (bands at 63 k-points) to 3.7 min (bands at 212 k-points) on 16 vCPUs, summing to 6.5 min.", "BoltzTraP2, band interpolation and Boltzmann transport (12 atoms, 16 bands, 465 irreducible k-points): 36 s on 4 vCPUs (AMD EPYC).", "BoltzTraP2, band interpolation and search for valleys (12 atoms, 16 bands, 465 irreducible k-points): 27 s on 4 vCPUs (AMD EPYC).", "Together these used 1.8 vCPU-hours."]}}